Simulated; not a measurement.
{"formula": "K2PbSnTe4", "space_group": "I-42m", "property": "Bader charges", "method": {"name": "r²SCAN+rVV10, with Bader's analysis of the density", "program": "our DFT code", "known_error": "In our tests on over 100 crystals, our DFT code's and VASP's mean charges of an element differed by 0.01 e in the median, and by about 0.3 e at most, in perchlorates, where our DFT code's match a calculation with all the electrons."}, "notes": ["A Bader charge is not an oxidation state: in a salt it's usually smaller, and in an alloy it also counts how the atoms share the space.", "Our own script averages the atoms' charges, and gives any maximum of the density on a bond between two like atoms of a non-metal or metalloid to those atoms.", "The values leave out spin–orbit coupling.", "The remaining notes are on the crystal's structure and ground state.", "Without spin–orbit coupling, the gap in r²SCAN+rVV10 of a compound of Pb, Bi or Po can be far wider than the real one, as it is in PbTe and Bi₂Te₃.", "With spin–orbit coupling a gap in r²SCAN+rVV10 is usually too narrow, so it needn't be nearer the real one than the gap without."], "structure": {"cell": {"a": 8.52, "c": 7.802}, "sites": [["K", "4c", 0, 0.5, 0], ["Pb", "2a", 0, 0, 0], ["Sn", "2b", 0, 0, 0.5], ["Te", "8i", 0.1859, 0.1859, 0.2873]], "relaxed_in": "r²SCAN+rVV10", "starting_structure": "a calculated one from the Alexandria database"}, "values": {"mean_charges_e": {"K": 0.8, "Pb": 0.73, "Sn": 0.77, "Te": -0.77}, "mean_basin_volumes_Å3": {"K": 21.9, "Pb": 30.4, "Sn": 24.4, "Te": 46.1}}, "ground_state": {"method": "r²SCAN+rVV10", "program": "our DFT code", "energy_above_hull_meV_per_atom": 12, "magnetic_order": "none"}, "run_times": {"this_property": ["Our DFT code, r²SCAN+rVV10 single point with Bader charges (8 atoms, 144 k-points): 29 s on 4 vCPUs (Intel Xeon)."]}}